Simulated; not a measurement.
{"formula": "ZrNbO4", "space_group": "P2_1/c", "property": "plasma frequency and Fermi velocity", "method": {"name": "r²SCAN", "program": "The DFT code and BoltzTraP2 26.3.1", "known_error": "In our tests on 28 metals, its plasma frequencies missed the measured ones by 13% in the median and were mostly too high, most of all in the magnets Fe and FeSn, at 1.7 and 2.6 times the measured."}, "notes": ["BoltzTraP2 interpolated the bands from 540 irreducible k-points. The sums over the Fermi surface are at 300 K, without spin–orbit coupling. The plasma frequency is Drude's, unscreened. All electrons are taken to have one mean free path λ, which isn't calculated. Correlations that make electrons heavier are left out.", "These are the figures of the magnetic order that is given, and can change much with that order.", "The remaining notes are on the crystal's structure and ground state.", "Without a U, r²SCAN can turn an insulating oxide or halide with moments into a metal.", "r²SCAN can give a metal moments that are too large, or that the real one lacks, and can choose the wrong order."], "caution": "Some of these results are doubtful; see the notes after them.", "values": {"plasma_frequency_eV": 0.73, "rms_fermi_velocity_1e5_m_per_s": 1.12, "resistivity_times_mean_free_path_1e-16_ohm_m2": 128, "lowest_plasma_frequency_eV": 0.12, "highest_plasma_frequency_eV": 1.03, "resistivity_times_mean_free_path_along_best_axis_1e-16_ohm_m2": 72.0, "resistivity_times_mean_free_path_along_worst_axis_1e-16_ohm_m2": null}, "structure": {"cell": {"a": 5.784, "b": 4.821, "c": 5.814, "beta": 112.94}, "sites": [["Zr", "2a", 0, 0, 0], ["Nb", "2d", 0.5, 0, 0.5], ["O", "4e", 0.1521, 0.1938, 0.3492], ["O", "4e", 0.3557, 0.7083, 0.6515]], "relaxed_in": "r²SCAN", "starting_structure": "a calculated one from the Alexandria database"}, "ground_state": {"method": "r²SCAN", "program": "dft", "energy_above_hull_meV_per_atom": 99, "magnetic_order": "antiferromagnetic"}, "notes_on_the_results": {"notes": ["The plasma frequency is 1.03 eV along c, 0.72 along b and 0.12 normal to the bc plane, with a root mean square of 0.73. On their own k-mesh, these sums have 0.20 states per eV and atom at the Fermi level.", "The resistivity times λ is 72.0 × 10⁻¹⁶ Ω m² along c, 110 along b and 2000 normal to the bc plane, with a harmonic mean of 128. A product of over 999 isn't given as a value, since it is only rough, and the k-mesh's noise can make it far too low.", "A plasma frequency under 0.2 eV may be mostly the k-mesh's noise.", "In this method it has few carriers, whose number rests on a slight overlap of the bands, so these figures are only rough.", "The remaining notes are on the crystal's structure and ground state.", "Another structure of this formula, one from the Materials Project in space group C2/c, lies 19 meV per atom below the crystal.", "Against the structure on which the magnetic orders were first compared, the lowest one's relaxation shifts atoms by up to 0.05 Å."]}, "run_times": {"this_property": ["r²SCAN single point with band energies, 5 runs (24 atoms, 320 k-points, spin-polarised): from 67 s (bands at 204 k-points) to 2.5 min (bands at 320 k-points) on 16 vCPUs (AMD EPYC), summing to 9.0 min.", "BoltzTraP2, band interpolation and Boltzmann transport, 3 runs (24 atoms, 10 bands): from 4 s (78 irreducible k-points) to 5 s (540 irreducible k-points) on 4 vCPUs (AMD EPYC), summing to 14 s.", "Together these used 2.4 vCPU-hours."]}}